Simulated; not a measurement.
{"formula": "Co2Fe0.25Ta0.75Ga", "space_group": "Fm-3m", "property": "random alloy", "of": {"alloy": "Co2Fe1-xTaxGa", "x": 0.75}, "method": {"name": "r²SCAN on a special quasirandom cell of 64 atoms, at 0 K and without the entropy of mixing", "program": "The DFT code, and icet 4.0 for the arrangement", "known_error": "We have no test on such alloys, and in our tests on eight alloys of two metals, the mixing energy missed the measured or fitted one by 17 meV per atom on average, and by 48 in Cu–Au."}, "notes": ["In our tests on metals, r²SCAN made strong magnets' moments 14% too large on average, and gave moments to many that have no magnetic order, which can also shift a mixing energy.", "The cell holds only 4 Fe atoms, so it is a rough stand-in for a random alloy.", "The distances are means over each shared site's 8 nearest atoms.", "r²SCAN puts the magnetic metals Cr, Fe and Co too low in energy beside many of their compounds, so one that has been made can seem unstable, most of all where that element is among its competing phases. In our tests, the formation energies of CoSb, Co₂P, Zr₂Co, HfCo₂, FeGe, FeSi and Cr₃Si lay about 0.1 to 0.2 eV per atom above measured ones, but those of Pt's alloys with Cr or Fe (CrPt₃, FePt, FePt₃ and Fe₃Pt) lay about as far below."], "values": {"mixing_energy_meV_per_atom": 20.8, "interaction_parameter_eV_per_shared_site": 0.444, "formation_energy_eV_per_atom": -0.32, "net_spin_moment_μB_per_atom": 0.69, "mean_sizes_of_spin_moments_in_atomic_spheres_μB": {"Co": 1.16, "Ta": 0.11, "Fe": 3.09}, "density_g_per_cm3": 11.13, "volume_Å3_per_atom": 12.58, "volume_above_vegards_law_percent": 0.4, "mean_nearest_neighbour_distances_Å": {"Co–Fe": 2.5, "Co–Ta": 2.55}}, "structure": {"cell": {"a": 5.86}, "sites": [["Co", "8c", 0.25, 0.25, 0.25], [{"Fe": 0.25, "Ta": 0.75}, "4a", 0, 0, 0], ["Ga", "4b", 0.5, 0.5, 0.5]], "relaxed_in": "r²SCAN", "starting_structure": "one between the relaxed Co2FeGa and Co2TaGa, both begun in the structure of Co2FeGa, which is a measured one from the Crystallography Open Database"}, "ground_state": {"method": "r²SCAN", "program": "dft", "energy_above_hull_meV_per_atom": 21}, "notes_on_the_results": {"notes": ["The mixing energy takes the end members on the cell's own k-points, and would be 21.1 meV per atom with them on their usual meshes. In our tests on small cells of metals, the k-points left errors of up to 4 meV per atom in the mixing energy.", "The cell's spins were started in the ferromagnetic order that was found for Co2TaGa, but any on Fe as they lie in Co2FeGa. No other start was tried, so a lower state may exist, and a real alloy's spins may be disordered. The mixing energy is taken from each end member's own lowest state, which for Co2FeGa is ferromagnetic.", "Co2TaGa has no spin on some or all of the sites of Fe, whose spins were started all parallel, which needn't be their own order.", "The structure is the supercell's average, in Co2FeGa's symmetry, and the atoms lie up to 0.06 Å from its sites. A learned potential took the relaxation's first steps, and DFT finished it.", "The formation energy is relative to ferromagnetic fcc Co (lower in r²SCAN than its usual form), bcc Ta, ferromagnetic bcc Fe and α-Ga."]}, "run_times": {"this_property": ["r²SCAN single point, 10 runs: from 4 s (4 atoms, 1,024 k-points, light settings) to 37 s (16 atoms, 490 k-points, spin-polarised) on 4 vCPUs, summing to 2.6 min.", "r²SCAN relaxation, 6 runs (spin-polarised): from 8 s (4 atoms, 9×9×9 k-mesh, 4 steps) to 40 s (16 atoms, 210 k-points, 7 steps) on 4 vCPUs, summing to 2.1 min.", "r²SCAN single point, 3 runs (spin-polarised, light settings): from 11 s (4 atoms, 1,024 k-points) to 2.4 min (8 atoms, 512 k-points) on 4 vCPUs, summing to 3.3 min.", "r²SCAN single point with band energies, 2 runs (4 atoms, 17×17×17 k-mesh, spin-polarised): 12 s (bands at 5 k-points) and 13 s (bands at 145 k-points) on 4 vCPUs.", "The learned potential PET-OMat, first guess at the structure, which DFT may not use (4 atoms): 9 s on 4 vCPUs (AMD EPYC).", "r²SCAN single point, 12 runs: from 5 s (4 atoms, 6×6×6 k-mesh, spin-polarised) to 26 s (8 atoms, 864 k-points, spin-polarised) on 4 vCPUs (AMD EPYC), summing to 2.3 min.", "r²SCAN single point, 2 runs (spin-polarised): 9 s (16 atoms, 256 k-points, light settings) and 11 min (64 atoms, 5×5×5 k-mesh) on 16 vCPUs (AMD EPYC).", "r²SCAN relaxation (4 atoms, 9×9×9 k-mesh, spin-polarised, 5 steps): 10 s on 4 vCPUs (AMD EPYC).", "r²SCAN relaxation, 5 runs (spin-polarised): from 9 s (4 atoms, 16×16×16 k-mesh, 4 steps) to 13 min (64 atoms, 4×4×4 k-mesh, 4 steps) on 16 vCPUs (AMD EPYC), summing to 13 min.", "r²SCAN single point with band energies, 2 runs (4 atoms, 16×16×16 k-mesh, spin-polarised): 12 s (bands at 5 k-points) and 14 s (bands at 145 k-points) on 4 vCPUs (AMD EPYC).", "The learned potential PET-OMat, relaxations of the shaken end members, with the choice of their supercell (64 atoms): 16 s on 4 vCPUs (AMD EPYC).", "icet and the learned potential PET-OMat, search for a special quasirandom structure, and its relaxation to start DFT from (64 atoms): 17 s on 4 vCPUs (AMD EPYC).", "Together these used 7.4 vCPU-hours.", "Its runs, timed or not, include those on its pure end members."]}}